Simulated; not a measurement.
{"formula": "Ca2IrGa6", "space_group": "C2/m", "property": "Mössbauer parameters", "of": {"nucleus": "193Ir"}, "method": {"name": "r²SCAN", "program": "dft", "known_error": "These runs use's own PAW data, which differ from the ground state's."}, "notes": ["Spin–orbit coupling is left out, which can move the gradients at and beside Ir. In our tests it moved some heavy elements' by next to nothing, and Bi's in Bi₂Se₃ by over half.", "Where the asymmetry is near 1, the signs and Vzz's axis say little."], "values": {"sites": {"Ir": {"isomer_shift_mm_per_s": -0.34, "quadrupole_splitting_mm_per_s": 0.54, "Vzz_1e21_V_per_m2": 3.04, "asymmetry": 0.96, "Vzz_axis": "at 79° to its shortest bond (to Ga)"}}}, "structure": {"cell": {"a": 10.078, "b": 5.736, "c": 6.025, "beta": 105.99}, "sites": [["Ca", "4i", 0.352, 0, 0.1439], ["Ir", "2a", 0, 0, 0], ["Ga", "4i", 0.1193, 0, 0.6823], ["Ga", "8j", 0.131, 0.2719, 0.3313]], "relaxed_in": "r²SCAN", "starting_structure": "a calculated one from the Alexandria database"}, "ground_state": {"method": "r²SCAN", "program": "dft", "energy_above_hull_meV_per_atom": 65, "magnetic_order": "none"}, "notes_on_the_results": {"notes": ["The parameters are for atoms at rest. Velocities are for the γ ray of 73 keV. The splitting has the sign of eQVzz, for the ground level's tabulated quadrupole moment Q of +751 mb (Stone, IAEA, INDC(NDS)-0833, 2021).", "By Löwdin's projections in the DFT code, Ir's d orbitals hold 8.09 electrons, and dxy + dx²−y² − (dxz + dyz)/2 − dz² is +0.06, with z along the axis of Vzz. These counts move charge from anions to cations, so they compare only between sites with like neighbours, and to about 0.03 electron. A positive imbalance makes Vzz more positive, but uneven p orbitals, which aren't counted, often outweigh it.", "The isomer shift is against Ir metal, from the density at the nucleus by a straight line that is fitted to the measured shifts of 7 sites. So few sites make the known error itself unsure, and five of them are complex ions, which we calculated in salts of our own choice."]}, "run_times": {"this_property": ["r²SCAN single point with electric field gradients (9 atoms, 2,352 k-points): 36 s on 16 vCPUs (Intel Xeon).", "r²SCAN single point with electric field gradients on a coarser k-mesh as a check (9 atoms, 1,089 k-points): 1.8 min on 4 vCPUs (Intel Xeon).", "r²SCAN single point (9 atoms, 540 k-points): 17 s on 16 vCPUs (AMD EPYC).", "Together these used 21 vCPU-minutes."]}}